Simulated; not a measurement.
{"formula": "K2UOSe3", "space_group": "Immm", "property": "refractive index and optical absorption", "method": {"name": "r²SCAN+rVV10 by independent particles, moved to HSE06's gap, without excitons, local fields, phonons or spin–orbit coupling", "program": "dft", "known_error": "In our tests on 54 crystals with direct gaps over 1.2 eV, it missed the refractive index measured below the gap by 3% on average, while Abbe numbers were about a quarter too high, and absorption near the edge was often only half the measured."}, "notes": ["The onsets share the error of HSE06's gap. In our three tests on gaps that end in an empty f level, HSE06 without spin–orbit coupling lay 0 to 1.1 eV above the measured optical gap.", "Coordinates of k are in the reciprocal axes of the conventional cell.", "The remaining notes are on the crystal's structure and ground state.", "The ground state's two gaps alone don't show whether spin–orbit coupling has inverted the bands.", "With spin–orbit coupling a gap in r²SCAN+rVV10 is usually too narrow, unless the bands are inverted, so it needn't be nearer the real one than the gap without."], "caution": "Some of these results are doubtful; see the notes after them.", "structure": {"cell": {"a": 4.149, "b": 5.46, "c": 17.142}, "sites": [["K", "4i", 0, 0, 0.3451], ["U", "2a", 0, 0, 0], ["O", "2b", 0, 0.5, 0.5], ["Se", "2d", 0.5, 0, 0.5], ["Se", "4i", 0, 0, 0.1532]], "relaxed_in": "r²SCAN+rVV10", "starting_structure": "a calculated one from the Alexandria database"}, "values": {"refractive_index_at_long_wavelengths": 2.62, "electronic_permittivity": 6.89, "refractive_index_at_589_nm": 2.96, "refractive_index_at_589_nm_by_polarisation": {"along a": 2.81, "along b": 2.19, "along c": 3.7}, "birefringence_at_long_wavelengths": 0.667, "birefringence_at_589_nm": 1.507, "abbe_number": null, "onset_of_direct_absorption_at_1_per_μm_eV": 1.25, "onset_above_band_gap_eV": 0.05, "onset_of_direct_absorption_at_10_per_μm_eV": 1.61, "direct_absorption_at_589_nm_per_μm": 10, "efficiency_of_an_ideal_solar_cell_0.5_μm_thick_by_direct_absorption_percent": 31.7}, "ground_state": {"method": "r²SCAN+rVV10", "program": "dft", "energy_above_hull_meV_per_atom": 89, "magnetic_order": "none"}, "notes_on_the_results": {"notes": ["Every transition is moved up by 0.65 eV, which makes the least direct gap 1.21 eV, as in HSE06. That is also its band gap.", "The transition across r²SCAN+rVV10's least direct gap, at the zone-boundary point k = (0.5, 0.5, 0), is forbidden or nearly so: its Kane energy 2|p|²/m is under 0.01 eV. No transition at that point up to 3.0 eV higher has a mean Kane energy of 1 eV.", "Some polarisation reaches 1 per μm at 1.24 eV, and at 1.97 eV all of them do, a spread of 0.73 eV. By axis, it is first reached at 1.97 eV along a, 1.24 eV along b and 1.46 eV along c.", "Up to 8 eV, the mean ε₂, smoothed by 0.1 eV, has peaks of 4.0 at 1.7 eV, 6.4 at 2.7 eV, 5.4 at 4.5 eV and 3.7 at 6.2 eV.", "Light of 589 nm lies above the direct gap, so the index there is the real part of a complex one, which we haven't tested and which can change fast with the wavelength. The mean index rises by 0.0827 from 656 to 486 nm, for an Abbe number of 24.1, which doesn't count, since the crystal absorbs at or near those wavelengths.", "Sunlight (AM1.5G) offers 39.6 mA/cm² above the band gap of 1.21 eV, of which a film 500 nm thick on a mirror, with no reflection at its front, absorbs 37.7. With only the radiative loss of a perfect absorber with that gap, a film's efficiency would be 31.7%. That is as uncertain as the absorption near the edge.", "The shift exceeds the gap that it corrects, so the strength of the absorption near the edge is uncertain. With an empty 5f shell, the real absorption can begin far under HSE06's gap. UO₃'s begins about 1 eV under it (Wei et al., Chem. Sci. 16, 6744, 2025), and uranyl salts absorb from 2.5 eV (Skrodzki et al., Sci. Rep. 8, 11629, 2018), though our HSE06 gives UO₂F₂ a gap of 5.0 eV. If p, d or f levels of uranium form a band edge, spin–orbit coupling mixes them, which can brighten a weak or forbidden transition, though not one that parity forbids, and can shrink the spread between polarisations. r²SCAN+rVV10 misplaces the f levels of uranium, so the transitions from or to them are unreliable.", "Spin–orbit coupling, which is left out, narrows the least direct gap by 0.34 eV, and may move the onsets by as much. A solar cell's efficiency could be far from this one.", "The remaining notes are on the crystal's structure and ground state.", "At its size, the gap in r²SCAN+rVV10 is typically 20 to 40% too narrow, by our tests, and can be under half the real one."]}, "run_times": {"this_property": ["HSE06 single point with band energies (7 atoms, 100 k-points, bands at 3 k-points): 65 s on 16 vCPUs (Intel Xeon).", "r²SCAN+rVV10 single point with independent-particle optics (7 atoms, 200 k-points, 100-point k-mesh for the optics, 91 bands, k·p interpolation between the k-points): 34 s on 4 vCPUs (Intel Xeon).", "r²SCAN+rVV10 single point with independent-particle optics (7 atoms, 200 k-points, 1 k-point for the optics, 24 empty bands): 45 s on 4 vCPUs (Intel Xeon).", "Together these used 23 vCPU-minutes."]}}